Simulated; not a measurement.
{"formula": "CoI2", "space_group": "P-3m1", "property": "one free layer's structure and bands, and the energy to peel it off the crystal", "method": {"name": "r²SCAN+U+rVV10 (U = 2.3 eV on Co), with HSE06 for the gap that is marked so", "program": "dft", "known_error": "Layers with moments or a Hubbard U are all but untested against measurement, and in our tests of r²SCAN+rVV10 on others its exfoliation energies lay within the wide scatter of measurements for three crystals and 35% under the one measurement for a fourth, the gaps of 11 monolayers were on average a fifth narrower than tunnelling spectra give on a substrate (which itself narrows them), and the ionisation energies of three dichalcogenides were within 0.15 eV of the usual values on a substrate, so that with the narrow gaps their affinities came out 0.4 to 0.6 eV too large, while wide-gap BN's ionisation energy was 1.5 eV too small. Those tests were all without HSE06."}, "notes": ["The layer's gap and levels depend on the Hubbard U, and on the program: in our tests on three such layers, two programs' gaps differed by 0.03 to 0.5 eV.", "The layer's other figures leave out spin–orbit coupling.", "The free layer keeps the order of spins that it has within the crystal, though the crystal as a whole is antiferromagnetic, and no other was tried.", "The shortest contact between the crystal's layers is I–I.", "The layer was relaxed with about 14 Å of vacuum between its images, keeping its symmetry, and wasn't tested for distortions or unstable vibrations. Its cell is converged to about 0.3% by its stress, with any steps made between relaxations in fixed cells.", "The space group and the ground state are the bulk crystal's, as are the sizes of the errors in the later notes, though their warnings about the method hold for the layer too.", "The remaining notes are on the crystal's structure and ground state.", "In our tests on five chlorides and bromides, the gap in r²SCAN with a U was up to 1.5 eV too narrow.", "With spin–orbit coupling a gap in r²SCAN+U+rVV10 is usually too narrow, so it needn't be nearer the real one than the gap without.", "r²SCAN+U+rVV10 can choose the wrong magnetic order, or give one to a crystal that really has none."], "caution": "Some of these results are doubtful; see the notes after them.", "structure": {"free_layer": {"layer_group_in_its_standard_setting": "p-3m1", "cell": {"a": 4.039, "b": 4.039, "gamma": 120.0}, "columns": ["element", "x", "y", "height_Å", "moment_within_its_sphere_μB"], "atoms": [["Co", 0.0, 0.0, 0.0, 2.63], ["I", 0.3333, 0.6667, -1.569, 0.11], ["I", 0.6667, 0.3333, 1.569, 0.11]], "relaxed_in": "r²SCAN+U+rVV10 (U = 2.3 eV on Co)"}, "bulk_crystal": {"cell": {"a": 4.039, "c": 6.642}, "sites": [["Co", "1a", 0, 0, 0], ["I", "2d", "1/3", "2/3", 0.2357]], "relaxed_in": "r²SCAN+U+rVV10 (U = 2.3 eV on Co)", "starting_structure": "a calculated one from the Materials Project"}}, "values": {"exfoliation_energy_meV_per_Å2": 14.2, "exfoliation_energy_meV_per_atom": 67, "layer_band_gap_eV": 2.0, "layer_gap_is_direct": false, "layer_least_direct_gap_within_one_spin_eV": 2.25, "layer_valence_top_at": "a point 0.2 of the way from Γ to M", "layer_conduction_bottom_at": "Γ", "layer_band_gap_hse06_eV": 2.69, "layer_band_gap_with_spin_orbit_eV": 1.68, "layer_ionisation_energy_eV": 6.21, "layer_electron_affinity_eV": 4.21, "layer_magnetic_order": "ferromagnetic", "layer_net_moment_μB_per_formula_unit": 3.0, "layer_thickness_between_outermost_nuclei_Å": 3.14, "layer_strain_when_freed_percent": 0.0, "layer_spacing_in_the_crystal_Å": 6.64, "shortest_contact_between_layers_Å": 4.21}, "ground_state": {"method": "r²SCAN+U+rVV10", "program": "dft", "energy_above_hull_meV_per_atom": 0, "magnetic_order": "antiferromagnetic"}, "notes_on_the_results": {"notes": ["The edges of the layer's gap belong to opposite spins.", "Where the edges lie is less sure than the gap, since other valleys may come close.", "In HSE06, by the DFT code, at the same positions and without spin–orbit coupling, the layer's gap is 2.69 eV. The crystal's gap in HSE06 is 2.69 eV.", "In the DFT code's r²SCAN+U+rVV10, the layer's gap is 1.68 eV with spin–orbit coupling and 2.00 eV without. The run with the coupling was started with the spins along the layer's normal.", "Its electrons with a Hubbard U keep the orbitals that they fill in the crystal."]}, "run_times": {"this_property": ["r²SCAN+U+rVV10 single point, 6 runs (spin-polarised): from 12 s to 20 s (both of those: 6 atoms, 72 k-points) on 4 vCPUs (AMD EPYC), summing to 93 s.", "r²SCAN+U+rVV10 relaxation in a fixed cell (3 atoms, 36 k-points, spin-polarised, cell with vacuum, 3 steps): 30 s on 4 vCPUs (AMD EPYC).", "r²SCAN+U+rVV10 single point with band energies, 5 runs (3 atoms, 36 k-points, spin-polarised, cell with vacuum): from 15 s (bands at 19 k-points) to 42 s (bands at 66 k-points) on 4 vCPUs (AMD EPYC), summing to 2.2 min.", "HSE06 single point with band energies, 2 runs (spin-polarised): 18 s (3 atoms, 36 k-points, bands at 2 k-points, cell with vacuum) and 29 s (6 atoms, 50 k-points, bands at 4 k-points) on 16 vCPUs (AMD EPYC).", "r²SCAN+U+rVV10+SOC single point with band energies (3 atoms, 36 k-points, bands at 19 k-points, cell with vacuum): 73 s on 4 vCPUs (AMD EPYC).", "r²SCAN+U+rVV10+SOC single point with band energies (3 atoms, 36 k-points, with a search for the band edges over many further k-points, cell with vacuum): 35 s on 16 vCPUs (AMD EPYC).", "Together these used 44 vCPU-minutes."]}}